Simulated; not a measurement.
{"property": "core-level binding energies and their shifts (XPS)", "molecule": "N2O", "molecule_name": "nitrous oxide", "structure_from": "One conformer of a single free molecule, which r²SCAN+rVV10 in our DFT code relaxed from the learned potential OrbMol's. Some such vapours are largely dimers, and some of these compounds may never have been made.", "series": ["Core levels of oxidants, as free molecules, changing the oxidant"], "definition": "A binding energy is the energy that takes one electron out of that atom's core shell, with the other electrons relaxed and the nuclei held, as in the main line of an X-ray photoelectron spectrum (XPS). It counts from the vacuum level. A shift is this line less the other, so that a positive one is a higher binding energy. Its initial-state part is the change in the depth of the shell's Kohn–Sham level without a hole, and its final-state part is the rest, which is negative where the hole is better screened. Satellites, multiplets and vibrations are left out.", "method": "Plane-wave PAW DFT in VASP 6.6.1, in r²SCAN, HSE06, RPBE and PBEsol, all on that one structure, with a cutoff of 450 eV, real-space projectors, Gaussian smearing of 0.05 eV and a cube 13 Å wide, with the Coulomb kernel cut off. The PAW files are N_GW and O. Each energy is the difference of two self-consistent total energies, with and without the hole (ΔSCF). The hole is spherical and has no spin, and the rest of the core is frozen. The runs have no spin. The electron leaves the molecule. With a hole the bands' fillings are held, with few or no empty bands, so VASP's warnings of too few bands and of their order are expected. The energy is minimised until a step gains under 3 meV, or for at most 40 steps (twice, if those still gain over 30), in PBEsol from the ground state's orbitals, and then in each other functional from the last one's. That aims at the state which grows out of the ground state, though where the hole pulls an empty level down, electrons can drift into it. Charges are Bader's, from critic2, and count the hole's own. They're only a rough guide to a shift, since a hole makes its atom's basin swell, and the border between two atoms of one element moves easily.", "scale": "The calculation gives only differences, so each functional is made to match one measured line of each element, which no shift depends on: N 1s at 405.52 eV in NH3 gas (as given by Jana and Herbert, 2023); O 1s at 539.9 eV in H2O gas (as given by Ozaki et al., 2016).", "known_errors": "Our lab check was on free molecules. r²SCAN missed 90 measured shifts between two gases or two atoms of one by 0.14 eV on average, or 7% of their mean size (HSE06 by 0.16 eV, RPBE by 0.21 eV and PBEsol by 0.17 eV), and by 0.8 at most, and had the right sign in 86 of the 86 of 0.2 eV or more. That met our own marks. On the molecules by which we chose the PAW files, r²SCAN's shifts differed on average from those of all-electron PySCF, whose whole core relaxes, by 0.04 eV for N (1%; 8 molecules; 0.02 eV in the final-state part alone) and 0.03 eV for O (2%; 8 molecules; 0.05 eV in the final-state part alone). A line also depends on its structure: bonds 0.02 Å shorter moved one molecule's Hf 4f by 0.22 eV.", "second_code": "PySCF repeated the shifts on the same structures, also with a spherical hole that has no spin, but always in the line's own shell, and with the whole core relaxed. Its r²SCAN has all electrons, scalar relativity (X2C), and Dyall's triple-zeta basis, with its core functions on the hole's atom. That missed 84 of our check's measured shifts by 0.14 eV on average, or 7%, where VASP's r²SCAN missed them by 0.13. Its CCSD(T) correlates the valence of a Hartree–Fock state, in which our own script holds the hole as a fixed potential. It has no relativity, and def2-TZVP, which is uncontracted on the hole's atom. That missed 59 of our check's measured shifts by 0.07 eV on average, or 3%, where VASP's r²SCAN missed them by 0.10.", "lines": [{"line": "N 1s", "atom": "N1", "which_is": "N bonded to N", "atoms_like_it_with_itself": 1, "bond_lengths_ang": {"N": [1.13]}, "binding_energy_eV": {"r²SCAN": 408.52, "HSE06": 408.73, "RPBE": 408.27, "PBEsol": 408.47}, "shifts": [{"from": "free NH3's N bonded to 3 H", "eV": {"r²SCAN": 3.0, "HSE06": 3.21, "RPBE": 2.75, "PBEsol": 2.95}, "initial-state_part_in_r²SCAN_eV": 3.11, "final-state_part_in_r²SCAN_eV": -0.11}], "that_shift_in_PySCF": {"eV": {"r²SCAN": 2.99, "CCSD(T)": 3.14}}, "in_r²SCAN": {"bader_charge_without_and_with_the_hole_e": [0.37, -0.07]}}, {"line": "N 1s", "atom": "N2", "which_is": "N bonded to N and O", "atoms_like_it_with_itself": 1, "bond_lengths_ang": {"N": [1.13], "O": [1.18]}, "binding_energy_eV": {"r²SCAN": 412.6, "HSE06": 412.86, "RPBE": 412.19, "PBEsol": 412.39}, "shifts": [{"from": "free NH3's N bonded to 3 H", "eV": {"r²SCAN": 7.08, "HSE06": 7.34, "RPBE": 6.67, "PBEsol": 6.87}, "initial-state_part_in_r²SCAN_eV": 6.8, "final-state_part_in_r²SCAN_eV": 0.28}], "that_shift_in_PySCF": {"doubt": "CCSD's T1 diagnostic is 0.035, so that value is less sure.", "eV": {"r²SCAN": 7.03, "CCSD(T)": 7.15}}, "in_r²SCAN": {"bader_charge_without_and_with_the_hole_e": [-0.03, -0.32]}}, {"line": "O 1s", "atom": "O3", "which_is": "O bonded to N", "atoms_like_it_with_itself": 1, "bond_lengths_ang": {"N": [1.18]}, "binding_energy_eV": {"r²SCAN": 541.8, "HSE06": 541.68, "RPBE": 541.64, "PBEsol": 541.82}, "shifts": [{"from": "free H2O's O bonded to 2 H", "eV": {"r²SCAN": 1.9, "HSE06": 1.78, "RPBE": 1.74, "PBEsol": 1.92}, "initial-state_part_in_r²SCAN_eV": 2.75, "final-state_part_in_r²SCAN_eV": -0.85}], "that_shift_in_PySCF": {"eV": {"r²SCAN": 1.85, "CCSD(T)": 1.68}}, "in_r²SCAN": {"bader_charge_without_and_with_the_hole_e": [-0.34, -0.16]}}], "agreement_of_the_functionals": {"shifts_whose_sign_they_agree_on": 3, "shifts_whose_sign_they_disagree_on": 0, "their_mean_span": "0.44 eV, or 11% of the shifts' mean size"}, "structure": {"about": "In Å. The atoms with lines are numbered.", "atoms": ["N1 0.00 0.00 0.00", "N2 -1.12 0.10 -0.06", "O3 -2.29 0.20 -0.13"]}, "run_times": ["a molecule's ground state and core hole in PySCF, in r²SCAN, 3 runs (3 atoms): 31 to 44 s each on 16 vCPUs (AMD EPYC, Intel Xeon).", "a molecule's ground state and core hole in PySCF, in CCSD(T), 3 runs (3 atoms): 17 s each on 16 vCPUs (AMD EPYC)."]}